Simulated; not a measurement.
{"material": "amorphous Ge₂₆As₅Te₄₄Se₂₅", "nominal_atomic_percent": {"As": 5.0, "Ge": 26.0, "Se": 25.0, "Te": 44.0}, "how_its_cells_were_made": "A learned potential (a NEP) cooled 6 melts of about 100 atoms (starting temperature 1200 K) at 0.7 K/ps, under 0.3 GPa, and another, PET-MAD, annealed them. VASP, in r²SCAN+rVV10 without spin, then relaxed each glass's atoms and volume at 0 K. The melts were cooled under a load, which was chosen to bring six trial glasses near their measured densities. So fast a quench leaves more disorder than a real glass has, and the composition may really crystallise or unmix.", "cell": "Number 4 of 6. One cell's values scatter about the glass's.", "atoms_in_the_cell": {"As": 6, "Ge": 26, "Se": 25, "Te": 44}, "structure": {"method": "A learned potential's quench, last relaxed in r²SCAN+rVV10 by our DFT code.", "cubic_cell_side_angstrom": 14.777, "positions_angstrom": {"As": [[4.15, 11.29, 10.91], [11.54, 5.05, 7.67], [5.94, 8.8, 14.21], [0.29, 14.56, 9.73], [9.61, 6.84, 14.64], [12.71, 14.04, 1.77]], "Ge": [[5.52, 13.56, 4.47], [4.96, 8.09, 6.78], [10.83, 1.23, 13.42], [2.41, 13.93, 2.33], [11.32, 13.44, 7.86], [6.07, 14.13, 12.18], [2.92, 3.68, 5.88], [8.9, 7.89, 2.0], [8.39, 1.82, 14.02], [9.88, 8.33, 9.04], [7.99, 11.74, 9.92], [2.49, 2.82, 3.58], [3.48, 7.78, 10.11], [5.72, 4.39, 7.94], [9.27, 14.48, 3.13], [10.62, 11.03, 1.44], [3.77, 3.66, 9.22], [10.39, 5.68, 4.25], [11.3, 7.03, 6.12], [4.77, 9.98, 3.83], [8.48, 13.4, 6.36], [10.83, 3.31, 1.45], [6.15, 14.47, 1.24], [7.01, 2.41, 10.67], [5.21, 12.03, 8.14], [11.54, 13.83, 10.31]], "Se": [[10.21, 0.25, 6.44], [2.65, 2.16, 7.72], [11.75, 5.36, 2.31], [11.72, 13.95, 14.32], [7.92, 12.43, 4.27], [5.28, 4.1, 5.64], [8.46, 3.22, 1.22], [9.55, 11.72, 7.7], [8.19, 6.26, 3.6], [6.2, 0.89, 3.24], [8.0, 9.26, 10.14], [7.61, 3.01, 8.47], [5.88, 1.14, 14.01], [9.42, 8.31, 6.71], [7.94, 0.22, 11.0], [11.2, 12.77, 3.25], [2.72, 0.5, 4.27], [13.66, 13.0, 10.91], [4.66, 2.43, 11.07], [11.9, 3.25, 14.11], [10.57, 9.14, 3.09], [4.88, 7.54, 4.46], [8.13, 3.64, 12.34], [2.77, 8.2, 7.65], [4.31, 12.91, 1.22]], "Te": [[7.25, 6.55, 13.63], [2.56, 9.33, 1.53], [6.39, 11.7, 12.87], [3.94, 13.94, 10.63], [13.44, 1.48, 8.5], [13.75, 7.2, 9.47], [8.49, 13.6, 0.61], [6.26, 10.31, 6.31], [11.77, 1.52, 3.05], [10.0, 3.73, 5.91], [0.92, 11.99, 3.32], [2.77, 10.61, 13.03], [13.45, 12.56, 6.68], [0.18, 3.77, 2.82], [13.31, 8.68, 5.96], [0.77, 1.54, 11.63], [6.2, 14.39, 7.09], [2.25, 5.39, 10.41], [3.5, 3.71, 14.42], [11.21, 1.59, 10.84], [0.84, 0.5, 0.78], [1.71, 11.23, 9.39], [12.8, 5.97, 11.81], [14.48, 6.59, 13.95], [3.97, 7.29, 0.26], [1.19, 8.99, 11.35], [10.09, 12.14, 11.58], [2.17, 10.47, 5.37], [1.2, 5.65, 6.38], [12.18, 9.52, 9.58], [10.05, 9.12, 13.4], [2.79, 12.72, 7.04], [1.73, 7.58, 3.68], [6.41, 6.78, 8.51], [10.0, 5.78, 9.68], [14.07, 3.82, 5.48], [4.23, 4.24, 2.22], [13.78, 8.08, 3.29], [13.3, 11.09, 0.83], [7.04, 9.68, 1.66], [14.15, 0.42, 6.02], [0.77, 4.01, 14.38], [12.77, 9.55, 13.36], [2.15, 14.45, 13.14]]}}, "density": {"method": "The volume that VASP's r²SCAN+rVV10 gave after the learned potential's quench.", "known_error": "It was about 4% under the measured density in 32 chalcogenide glasses and films.", "g_per_cm3": 5.11}, "thermal_conductivity": {"method": "Calculated by the harmonic theory of Allen and Feldman, in r²SCAN+rVV10 without spin, by our plane-wave PAW DFT code. That relaxed the cell's atoms again at its volume, to 0.003 eV/Å, and found its force constants by perturbation theory, at 300 eV and Γ. They were interpolated to 4×4×4 wavevectors, with the long-ranged forces of the Born charges. A mode's diffusivity sums its couplings to the others by the heat flux, and we gave that sum's delta function a Gaussian's standard deviation of 0.32 meV, which is four spacings of the lower half of the modes. The modes have Bose–Einstein statistics, and the structure is frozen at every temperature. Anharmonicity, the long free paths of sound waves, any electrons' heat and a film's interfaces are left out.", "known_error": "It usually reads low, and it failed its check on changes. For about 35 chalcogenide glasses and films at room temperature, it gave a median of about 0.75 of the measured value, and 0.6 to 1.15 for eight in ten. Most bulk selenides read about 0.7, as did Ge₂Sb₂Te₅, the best-measured film, while one laboratory's films and two Te-rich glasses mostly read high. It followed the changes among bulk Ge–Ga–Se glasses, but among like tellurides it did worse than assuming none. Other temperatures are unchecked, and many such glasses soften or crystallise below 600 K.", "at_300_k_w_per_m_k": 0.131, "along_x_y_and_z_at_300_k_w_per_m_k": [0.12, 0.128, 0.145], "by_temperature_w_per_m_k": {"100 K": 0.122, "150 K": 0.127, "200 K": 0.13, "250 K": 0.131, "300 K": 0.131, "400 K": 0.132, "500 K": 0.132, "600 K": 0.132}}, "dielectric_response": {"method": "Perturbation theory in r²SCAN+rVV10 by our DFT code, on one shifted k-point, with the ions' part from the harmonic modes at Γ. One soft mode can dominate that part in a cell.", "known_error": "These weren't checked against measurements, and defect levels in a quenched cell's gap can inflate them. In 99 chalcogenide cells the electronic constant was a median 6% above that of a method in VASP, and the static one 9%. In this cell, the program warned that the k-points may be too few for this response.", "electronic_dielectric_constant": 13.6, "static_dielectric_constant": 22.8, "mean_born_charges_e": {"As": 1.5, "Ge": 2.24, "Se": -1.71, "Te": -0.56}}, "run_times": ["r²SCAN+rVV10 relaxation, perturbation theory with a field and Allen–Feldman sums in our DFT code (101 atoms): 3,003 s on 16 vCPUs (AMD EPYC)."]}